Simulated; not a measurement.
{"formula": "C5H13KN2O9P2", "space_group": "P-1", "property": "refractive index and optical absorption", "method": {"name": "r²SCAN+rVV10 by independent particles, moved to HSE06's gap, without excitons, local fields, phonons or spin–orbit coupling", "program": "dft", "known_error": "In our tests on 54 crystals with direct gaps over 1.2 eV, it missed the refractive index measured below the gap by 3% on average, while Abbe numbers were about a quarter too high, and absorption near the edge was often only half the measured."}, "notes": ["Local fields would lower the index and the absorption most for light polarised perpendicular to its layers. In our tests on four layered semiconductors, that index less the one within the layers was 0.2 to 0.6 too high, so a large birefringence may be half the real one, and a small one many times too small or of the wrong sign.", "Coordinates of k are in the reciprocal axes of the conventional cell.", "The remaining notes are on the crystal's structure and ground state.", "The gap in r²SCAN+rVV10 is typically 20 to 30% too narrow, by our tests."], "values": {"refractive_index_at_long_wavelengths": 1.61, "electronic_permittivity": 2.58, "refractive_index_at_589_nm": 1.62, "refractive_index_at_589_nm_by_polarisation": {"at 18° from b": 1.56, "at 46° from a": 1.64, "at 34° from c": 1.66}, "birefringence_at_long_wavelengths": 0.099, "birefringence_at_589_nm": 0.106, "abbe_number": 55, "onset_of_direct_absorption_at_1_per_μm_eV": 5.61, "onset_above_band_gap_eV": 0.14, "onset_of_direct_absorption_at_10_per_μm_eV": 6.31, "direct_absorption_at_589_nm_per_μm": 0, "efficiency_of_an_ideal_solar_cell_0.5_μm_thick_by_direct_absorption_percent": 0.0}, "structure": {"cell": {"a": 6.864, "b": 6.852, "c": 13.231, "alpha": 94.15, "beta": 104.1, "gamma": 93.01}, "sites": [["K", "2i", 0.2029, 0.2911, 0.4488], ["C", "2i", 0.2543, 0.2291, 0.9809], ["C", "2i", 0.2734, 0.2893, 0.8877], ["C", "2i", 0.3584, 0.8273, 0.2419], ["C", "2i", 0.4219, 0.7379, 0.0129], ["C", "2i", 0.4282, 0.6443, 0.1907], ["P", "2i", 0.2135, 0.7464, 0.3348], ["P", "2i", 0.426, 0.9942, 0.6946], ["O", "2i", 0.0055, 0.7913, 0.8301], ["O", "2i", 0.0868, 0.5618, 0.2847], ["O", "2i", 0.1, 0.9168, 0.3621], ["O", "2i", 0.1726, 0.5621, 0.6003], ["O", "2i", 0.2253, 0.9116, 0.1593], ["O", "2i", 0.2617, 0.1252, 0.6362], ["O", "2i", 0.3578, 0.8959, 0.7802], ["O", "2i", 0.3776, 0.6907, 0.4325], ["O", "2i", 0.4911, 0.8534, 0.618], ["N", "2i", 0.4459, 0.2143, 0.041], ["N", "2i", 0.4771, 0.3092, 0.8933], ["H", "2i", 0.0378, 0.3369, 0.2088], ["H", "2i", 0.1234, 0.8381, 0.8066], ["H", "2i", 0.1181, 0.5168, 0.6566], ["H", "2i", 0.123, 0.1955, 0.0092], ["H", "2i", 0.1147, 0.1041, 0.6423], ["H", "2i", 0.1612, 0.3217, 0.8195], ["H", "2i", 0.1552, 0.0208, 0.1842], ["H", "2i", 0.2933, 0.6468, 0.6307], ["H", "2i", 0.2607, 0.739, 0.9852], ["H", "2i", 0.2961, 0.544, 0.1562], ["H", "2i", 0.4004, 0.7756, 0.5007], ["H", "2i", 0.465, 0.4287, 0.752], ["H", "2i", 0.4936, 0.1658, 0.1164]], "relaxed_in": "r²SCAN+rVV10", "starting_structure": "a measured one from the Crystallography Open Database"}, "ground_state": {"method": "r²SCAN+rVV10", "program": "dft", "energy_above_hull_meV_per_atom": 177, "magnetic_order": "none"}, "notes_on_the_results": {"notes": ["Every transition is moved up by 1.17 eV, which makes the least direct gap 5.47 eV, as in HSE06. That is also its band gap, to within 0.02 eV.", "The transition across r²SCAN+rVV10's least direct gap, at the zone-boundary point k = (0, 0.5, 0), is weak: its Kane energy 2|p|²/m is 0.15 eV, as a mean over polarisations. The first transition at that point whose mean Kane energy is 1 eV or more lies 1.16 eV higher.", "Some polarisation reaches 1 per μm at 5.48 eV, and at 6.26 eV all of them do, a spread of 0.78 eV. The first polarisation lies at 32° from a and the last at 23° from b, 74° apart. In between, the strongest absorption falls back to 2.0 per μm, at 5.92 eV.", "Up to 12 eV, the mean ε₂, smoothed, has peaks of 1.2 at 6.6 eV, 1.5 at 7.2 eV and 1.2 at 8.5 eV.", "The onsets share the error of HSE06's gap. In our tests on crystals other than halides to which it gave 4 to 6 eV, HSE06 missed 14 measured band gaps by 0.4 eV on average, nearly always too narrow, and 28 edges of absorption by as much, either way."]}, "run_times": {"this_property": ["HSE06 single point with band energies (64 atoms, 12 k-points, bands at 7 k-points): 33 s on 32 vCPUs (AMD EPYC).", "r²SCAN+rVV10 single point with independent-particle optics, 2 runs (64 atoms, 32 k-points): 55 s (1 k-point for the optics, 95 empty bands) and 10 min (149 empty bands) on 16 vCPUs (AMD EPYC).", "Together these used 3.3 vCPU-hours."]}}